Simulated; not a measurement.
{"formula": "Eu3O(OH)4", "space_group": "P-3m1", "property": "relaxed structure and formation energy", "method": {"name": "r²SCAN+rVV10", "program": "dft", "known_error": "On layered crystals in our tests, it missed measured formation enthalpies by 0.08 eV per atom and volumes by 1.9% on average. Its competing phases and elements may have used any of our builds. Put on one zero, their energies agreed within 0.13 meV per atom in nine of ten, but about one magnetic run in fifty ended in another state."}, "notes": ["A learned potential took the relaxation's first steps, and DFT finished it. No distortion of lower symmetry was looked for, except any that an order of spins or orbitals brings, so the crystal may be unstable against one.", "The hull is built from a list of measured and predicted phases of these elements, in the same method. Most of those were relaxed by a learned potential and then loosely by DFT, which in a few left the potential's cell as it was.", "The formation energy leaves out zero-point energy, which matters with so much hydrogen.", "A label such as Eu1 counts that element's sites, in the structure's order.", "Our list of phases has no other structure of this formula, so none was compared.", "r²SCAN can make the volume of a compound of divalent Eu 5% too small.", "Going by its formulas, the lowest mixture of competing phases holds more trivalent Eu than the crystal does. r²SCAN binds that ion too weakly, and so puts the crystal too low against that mixture, by up to about 130 meV per atom."], "caution": "Some of these results are doubtful; see the notes after them.", "structure": {"cell": {"a": 3.706, "c": 13.046}, "sites": [["Eu", "1a", 0, 0, 0], ["Eu", "2d", "1/3", "2/3", 0.3923], ["O", "1b", 0, 0, 0.5], ["O", "2d", "1/3", "2/3", 0.0945], ["O", "2d", "1/3", "2/3", 0.7054], ["H", "2d", "1/3", "2/3", 0.1684], ["H", "2d", "1/3", "2/3", 0.7794]], "relaxed_in": "r²SCAN+rVV10", "before_relaxation": {"source": "a calculated one, made by putting other elements into a structure from the Materials Project or the Crystallography Open Database and relaxing it with the learned potential PET-OMat", "space_group": "P-3m1", "cell": {"a": 3.798, "c": 15.981}, "sites": [["Eu", "1a", 0, 0, 0], ["Eu", "2d", "1/3", "2/3", 0.4096], ["O", "1b", 0, 0, 0.5], ["O", "2d", "1/3", "2/3", 0.073], ["O", "2d", "1/3", "2/3", 0.6608], ["H", "2d", "1/3", "2/3", 0.1341], ["H", "2d", "1/3", "2/3", 0.722]]}}, "values": {"formation_energy_eV_per_atom": -2.108, "energy_above_hull_meV_per_atom": 78, "cohesive_energy_eV_per_atom": 4.67, "band_gap_eV": 0.0, "states_at_fermi_level_per_eV_per_atom": 0.2, "unenhanced_sommerfeld_coefficient_mJ_per_K2_per_mol_of_atoms": 0.47, "density_g_per_cm3": 5.78, "volume_Å3_per_atom": 12.93, "magnetic_order": "ferromagnetic", "kind_of_order_is_decided_in_this_method": false, "net_moment_μB_per_formula_unit": 21.0, "dimensions_of_bonding": 2, "is_polar": false, "nearest_neighbours_Å": {"O–H": 0.96, "Eu–O": 2.47}, "neighbours": {"Eu1": "6 O at 2.47 Å [EuO₆ octahedron, angles 83 to 97°]", "Eu2": "6 O (3 at 2.49 and 3 at 2.56 Å) [EuO₆ octahedron, angles 86 to 96°]", "O1": "6 Eu at 2.56 Å", "O2 and O3": "1 H at 0.96 Å and 3 Eu at 2.47 to 2.49 Å", "H1 and H2": "1 O at 0.96 Å, facing 3 O at 2.70 Å (O–H···O 128°)"}, "shortest_distances_of_other_pairs_Å": {"Eu–Eu": 3.53}, "lowest_mixture_of_other_formulas": [{"formula": "EuO(OH)", "space_group": "P2_1/m", "share_of_atoms": 0.5, "formation_energy_eV_per_atom": -2.465, "structure_is_by_analogy": true}, {"formula": "Eu3O4", "space_group": "Pnma", "share_of_atoms": 0.292, "formation_energy_eV_per_atom": -3.264, "structure_is_from": "the Materials Project"}, {"formula": "H2", "space_group": "I4/mmm", "share_of_atoms": 0.208, "formation_energy_eV_per_atom": -0.004, "structure_is_from": "the Materials Project"}], "energy_above_that_mixture_meV_per_atom": 78}, "notes_on_the_results": {"notes": ["The states at the Fermi level are averaged over about 0.1 eV. Its bands overlap so little that this average may be what gives it most of them, so they and the Sommerfeld coefficient are only rough.", "The crystal's relaxation moved far from the starting structure.", "Through its 6 O, Eu1 shares edges with 6 Eu. Through its 6 O, Eu2 shares edges with 9 Eu, and corners with 3 Eu (Eu–O–Eu 180°).", "The strongest bonds, judged by their lengths, form layers, and the shortest contact between those is H–H at 2.25 Å. Between atoms other than H it is O–O at 3.38 Å.", "The formation energy is relative to distorted bcc Eu (antiferromagnetic in r²SCAN+rVV10), O₂ molecules and H₂ molecules.", "The magnetic order is undecided, since the lowest states are too close to rank with confidence.", "It has no gap, as the valence and conduction bands overlap, by at least 0.05 eV. r²SCAN puts europium's filled 4f states too high, which often closes a gap, and then makes its magnetic order unreliable. In that functional the crystal's electrons nearly fill whole bands, so the real one may well be a semiconductor.", "r²SCAN+rVV10 can choose the wrong magnetic order in a metal."]}, "run_times": {"relaxation_and_ground_state": ["r²SCAN+rVV10 single point, 3 runs (12 atoms, spin-polarised): from 31 s (128 k-points, light settings) to 88 s (144 k-points, light settings) on 4 vCPUs, summing to 2.8 min.", "r²SCAN+rVV10 relaxation, 4 runs (12 atoms, spin-polarised): from 10 s (300 k-points, 6 steps) to 39 s (676 k-points, 2 steps) on 16 vCPUs, summing to 83 s.", "r²SCAN+rVV10 single point, 6 runs (12 atoms, 144 k-points, spin-polarised, light settings): 14 to 27 s each on 4 vCPUs (Intel Xeon), summing to 1.9 min.", "r²SCAN+rVV10 single point, 11 runs (spin-polarised, light settings): from 5 s (24 atoms, 72 k-points) to 23 s (48 atoms, 64 k-points) on 16 vCPUs, summing to 2.0 min.", "r²SCAN+rVV10 single point with band energies, 4 runs (12 atoms, 676 k-points, spin-polarised): from 8 s (bands at 22 k-points) to 21 s (bands at 574 k-points) on 16 vCPUs, summing to 54 s.", "Together these used 88 vCPU-minutes."]}}